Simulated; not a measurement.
{"film": "amorphous In–Ga–Zn oxide (In:Ga:Zn = 1:3:6)", "defect": "an oxygen vacancy", "method": "Plane-wave PAW DFT in VASP 6.6.1, with the potentials In_d, Ga_d_GW, Zn, O and H, at 450 eV, in a periodic amorphous cell of about 72 metal atoms, made self-consistent at the one k-point (¼, ¼, ¼). Each run begins with a rough one in PBEsol, which in a charged cell gives a BRMIX warning, as it starts from neutral atoms. Every run is a single point at a structure that r²SCAN relaxed in our DFT code, in a cell that a learned potential had quenched. A defect's structure is a minimum from a search about one site. It needn't be the lowest there, nor its charge the stable one. The cell has one defect for about 100 O, and a uniform background cancels any charge. Its O are matched to the perfect film's by the least movement, which also names any vacant site, and a distance from the defect is from the nearest of that site and its H. r²SCAN and LAK are meta-GGAs, and HSE06 is a screened hybrid. A shift is a core electron's binding energy, as XPS sees it, less its element's mean in the perfect cell. An initial-state shift has no hole, and is that of the depth of r²SCAN's 1s level, for the metals too. A shift with the hole comes from the cost in total energy of taking an electron from one atom's O 1s, In 3d, Ga 2p or Zn 2p shell and out of the cell, while the valence electrons relax, without spin, and the atoms and the other core electrons are held. That cost less the 1s level's depth is set against its mean over eight O, or two atoms of that metal, drawn at random from the perfect cell, and the difference is added to the initial-state shift. A defect's cell is aligned with the perfect one on the levels of the half of the atoms that lie furthest from the defect. The atoms described are any hydroxyl's O, the nearest metal to any H on metal and, where electrons are trapped, the nearby metal or pair of metals whose spheres gain most s electrons in r²SCAN. Beside an H, those must also match the metals that hold the electrons in our DFT code. If that leaves no O or no metal, the most changed one is added, which is that within 4 Å whose 1s level the defect moves most, up or down. In, Ga and Zn count as bonded to O within 2.65, 2.35 and 2.5 Å, and to H within 2.45, 2.2 and 2.25, and H to O within 1.3.", "film's_making": "The film is modelled by 8 cubic, periodic and stoichiometric cells of 154 atoms, with no surface and no hydrogen of their own. A learned potential cooled each from a melt, at 10 K/ps from 1,900 to 700 K, at no pressure. r²SCAN relaxed the cells to zero pressure, though a cube keeps a shear stress of about 1 GPa, and aged them: it put a vacancy (neutral, and +2) or a proton at each O, or a hydride beside each metal atom, relaxed, undid that and relaxed again, and kept any form that was over 0.04 eV lower with no O–O or metal–metal bond. A wider search can still find lower ones. A sputtered or ALD film isn't made so, and its structure may differ.", "known_errors": "An initial-state shift can have the wrong sign beside a defect: in our first 450 or so defects, r²SCAN's hole added 0.4 to 1.0 eV at a hydroxyl, and took 0.3 to 1.0 eV from a metal with trapped electrons, 0.2 ± 0.1 from a hydride's metal and 0.1 ± 0.2 from an O beside a vacancy. Beside a charged defect that was alone, with no free carriers, the shifts would be roughly 0.2 eV higher for each positive charge and lower for each negative one, which can be 100% of them, and that isn't added. The few drawn atoms leave the zero of the shifts with a hole unsure by about 0.04 eV, or 8% of a shift of 0.5 eV. In five defects' cells, a cutoff of 600 eV or four k-points moved r²SCAN's shifts by at most 0.01 eV, or 2% of their mean size. Between gases, such shifts were within about 5% of those of PySCF with all electrons, though each metal had only two or three gases. No larger cell was tried, and no second code has repeated a film.", "lab_check": "Against hydroxyls' measured O 1s shifts in eight crystalline hydroxides and oxyhydroxides, r²SCAN's were 14% (0.16 eV) off on average, mostly too small, which passes our bar of 25%. LAK's and HSE06's were 12% off. In amorphous InGaZnO₄, ZnGa₂O₄ and ZnAl₂O₄, seven separations of O 1s from a metal's line, less the same in that metal's own oxide, were 92% (0.23 eV) off in r²SCAN, which misses that bar, though the sources themselves scatter by 0.1 to 0.3 eV. The shifts of metal–metal bonds in GaSe and InSe had the right sign and were 33% too small, but are too few for a test. No shift at a vacancy or a hydride was checked.", "series": "XPS shifts: oxygen vacancies in amorphous In–Ga–Zn oxide (In:Ga:Zn = 1:3:6)", "cell": {"name": "cell 6, site 96", "atoms_with_no_defect": "In7 Ga21 Zn42 O84", "side_Å": 12.43, "film's_density_g/cm³": 5.44}, "charge": "+2", "metals_about_the_vacant_site_in_the_perfect_film": "In3Zn", "atoms_within_4_Å_of_the_defect_or_described_below,_by_their_numbers_in_this_cell,_xyz_in_Å": "the vacant site: 0.00 0.00 0.00; O 93: 0.13 1.64 -0.52; O 126: -0.57 -1.48 1.17; Zn 60: -2.15 -0.19 0.99; In 1: -0.39 0.66 -2.30; In 6: 1.31 -1.10 1.88; In 4: 2.21 1.42 -0.49; O 79: -0.60 -1.47 -2.30; O 145: -1.57 1.67 1.71; In 0: -0.79 -2.68 -0.60; O 100: 2.81 -0.23 0.79; Zn 30: -0.74 3.00 0.51; O 103: -2.68 -1.71 -0.34; O 101: 1.77 0.92 -2.55; O 106: -2.51 0.84 -2.13; O 77: 1.26 -3.40 -0.57; In 5: -0.79 1.02 3.50; Ga 18: -3.13 -0.89 -1.92; O 134: 0.73 -0.42 3.78", "about_this_form": ["The film doesn't go back once this defect is undone, so its changes include a lasting rearrangement."], "atoms": [{"line": "O 1s of atom 93", "is": "the most changed O within 4 Å", "neighbours_(and_how_many_O_each_metal_has)": "Zn at 1.91 Å (4 O), In at 2.09 Å (5 O), In at 2.10 Å (5 O)", "from_the_defect_Å": 1.72, "in_the_perfect_film": "Zn at 1.97 Å (4 O), Zn at 1.97 Å (4 O), In at 2.20 Å (6 O), In at 2.37 Å (6 O)", "moved_from_there_Å": 1.1, "initial-state_shift_in_r²SCAN_eV": -0.26, "of_which_the_change_from_the_perfect_film_eV": -0.47, "shift_with_the_hole_eV": {"r²SCAN": -0.48, "LAK": -0.46, "HSE06": -0.47}}, {"line": "In 3d of atom 6", "is": "the most changed metal within 4 Å", "neighbours": "O at 2.05, 2.05, 2.10 and 2.17 Å; nearest metal Ga at 3.22 Å", "from_the_defect_Å": 2.55, "in_the_perfect_film": "O at 2.12, 2.12, 2.12, 2.16 and 2.23 Å; nearest metal Ga at 3.24 Å", "moved_from_there_Å": 0.48, "initial-state_shift_in_r²SCAN_eV": 0.75, "of_which_the_change_from_the_perfect_film_eV": 0.46, "shift_with_the_hole_eV": {"r²SCAN": 0.67, "LAK": 0.67, "HSE06": 0.77}}], "other_atoms_within_4_Å": {"columns": "the atom (and its neighbours), its distance from the defect in Å, its initial-state shift in r²SCAN, and the change in that from the perfect film, in eV", "rows": ["O 126 (In2Zn, was In2Zn2) 1.97 0.16 0.43", "Zn 60 (5 O) 2.37 0.22 0.01", "In 1 (5 O, was 6 O) 2.43 -0.32 -0.05", "In 4 (5 O, was 6 O) 2.67 -0.20 -0.22", "O 79 (In2Zn, was In2GaZn) 2.80 -0.25 -0.20", "O 145 (InZn3) 2.85 0.05 -0.23", "In 0 (5 O) 2.86 -0.02 0.05", "O 100 (In2Zn2) 2.93 0.66 0.23", "Zn 30 (4 O) 3.13 0.08 -0.07", "O 103 (InGaZn2) 3.19 0.00 -0.04", "O 101 (In2Zn2) 3.24 -0.21 0.32", "O 106 (InGaZn, was InGaZn2) 3.40 0.12 -0.03", "O 77 (InGaZn) 3.67 0.42 0.17", "In 5 (5 O) 3.73 -0.19 -0.07", "Ga 18 (4 O, was 5 O) 3.78 -0.25 -0.12", "O 134 (In2Zn2) 3.87 0.61 0.27"]}, "initial-state_shifts_in_r²SCAN_of_the_cell's_83_O": {"mean_change_from_the_perfect_film_of_the_10_within_4_Å_eV": 0.04, "greatest_eV": {"here": 1.3, "at_the_same_sites_in_the_perfect_film": 1.05}, "number_over_+0.8_eV": {"here": 2, "at_the_same_sites_in_the_perfect_film": 3}}, "rough_addition_to_the_shifts_beside_the_defect_if_it_were_alone,_with_no_background_or_free_carriers,_as_a_point_charge_in_the_film's_calculated_static_permittivity_eV": 0.46, "mean_seconds_for_one_hole_on_16_vCPUs,_with_the_last_two_starting_from_r²SCAN's_orbitals": {"the start in PBEsol": 260, "r²SCAN": 350, "LAK": 456, "HSE06": 2717}, "run_times": ["r²SCAN ground state, with core levels and field gradients, in VASP, 2 runs (153 to 154 atoms): 434 to 597 s each on 16 vCPUs (AMD EPYC, Intel Xeon).", "single points with a core hole in r²SCAN, then LAK, then HSE06, in VASP, 2 runs (153 atoms): 3,488 to 4,082 s each on 16 vCPUs (AMD EPYC, Intel Xeon).", "LAK ground state, with core levels and field gradients, in VASP (153 atoms): 412 s on 16 vCPUs (Intel Xeon).", "HSE06 ground state, with core levels and field gradients, in VASP (153 atoms): 4,562 s on 16 vCPUs (Intel Xeon)."]}